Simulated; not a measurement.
{"formula": "CuH10C10P2O2I", "space_group": "C2", "property": "lattice thermal conductivity", "of": {"temperature_K": 300}, "method": {"name": "the phonons' Boltzmann equation with three-phonon, four-phonon and isotope scattering, and wave-like tunnelling between branches, on forces from r²SCAN+rVV10", "program": "The DFT code, phono3py 4.13 and FourPhonon 1.3, with our own scripts for the force constants", "known_error": "In our tests near 300 K, some in PBEsol, crystals that were too anharmonic for this method or had imaginary modes came out at 0.3 to 4 times the measured value."}, "notes": ["An element's sites are numbered in the order in which the structure lists them.", "Wavevectors q are in the reciprocal axes of the conventional cell.", "The values leave out spin–orbit coupling.", "The remaining notes are on the crystal's structure and ground state.", "r²SCAN binds monovalent Cu in halides too weakly against divalent Cu and the metal, by 0.3 to 0.5 eV for each Cu atom in our tests against measurement. So it makes the real CuCl, CuBr and CuI unstable, and halides with less Cu too stable.", "r²SCAN+rVV10 puts Cu's and Ag's filled d levels too high, so such a compound's gap is typically 0.6 to 1.1 eV too narrow, and can close."], "caution": "Some of these results are doubtful; see the notes after them.", "values": {"conductivity_W_per_m_K": null}, "structure": {"cell": {"a": 21.268, "b": 7.343, "c": 4.028, "beta": 91.37}, "sites": [["Cu", "2a", 0, 0.0002, 0], ["H", "4c", 0.0609, 0.4568, 0.1776], ["H", "4c", 0.12, 0.8647, 0.6324], ["H", "4c", 0.1587, 0.6186, 0.0729], ["H", "4c", 0.2458, 0.1655, 0.604], ["H", "4c", 0.2475, 0.4727, 0.809], ["C", "4c", 0.0986, 0.3865, 0.0533], ["C", "4c", 0.1538, 0.0985, 0.7557], ["C", "4c", 0.1542, 0.4774, 0.9945], ["C", "4c", 0.2045, 0.2165, 0.7267], ["C", "4c", 0.2049, 0.3948, 0.8417], ["P", "4c", 0.0849, 0.1631, 0.9502], ["O", "4c", 0.1604, 0.9279, 0.6308], ["I", "2b", 0, 0.7652, 0.5]], "relaxed_in": "r²SCAN+rVV10", "starting_structure": "a measured one from the Crystallography Open Database"}, "ground_state": {"method": "r²SCAN+rVV10", "program": "dft", "energy_above_hull_meV_per_atom": 258, "magnetic_order": "none"}, "notes_on_the_results": {"notes": ["The conductivity isn't settled, since the calculation gives its phonons a mean width of 17.8% of their frequencies, counting none as over 100%, which is too wide for the method, whose limit is 8%. That width may be the method's error, since the crystal has stiff bonds, with phonons up to 3551 cm⁻¹, and where such bonds swing, as in a molecular ion, this method can overstate four-phonon scattering. Without four-phonon scattering, whose calculated rates are unsure once they are so high, the mean width would be 3.4%. The fitted force constants give no imaginary phonon.", "Much of the heat would pass by tunnelling between modes, which this method overestimates in a crystal of weakly bound layers, chains or molecules. The solution itself came to 1.57 W/(m K), as a mean over directions. That and the figures below may be far off, and count as no values. In our tests, crystals that were too anharmonic mostly came out at 0.4 to 0.9 times their measured conductivities, but CuI at 4 times. The force constants were fitted to the forces in 142 randomly displaced supercells, with Born charges found by perturbation theory with r²SCAN.", "By direction, the solution came to 2.18 W/(m K) along a, 1.85 along b and 0.70 along c, and its principal values are 0.40, 1.85 and 2.45. The lowest lies 21° from the normal to a and b. The lowest isn't settled, since much of it is tunnelling between modes, which this method overestimates across weakly bound layers or chains. The middle principal value, 1.85, may be too high, since 94% of it is tunnelling between modes, which this method overestimates across weakly bound chains or molecules.", "The heat capacity is 1.51 MJ/(m³ K). In displacements as large as classical thermal motion's, the cubic forces are 14% of the harmonic ones. The strongest bonds set that figure, which says little of a loosely held atom. Over all the modes, most of which carry little heat, the phonons' widths are on average 17.8% of their frequencies, and would be 3.4% without four-phonon scattering. Four-phonon collisions make 50% of the scattering of those that carry the heat.", "Half of the heat is carried by phonons below 29 cm⁻¹, and nine tenths below 86, in a spectrum that reaches 3551 and whose widest gap runs from 1590 to 3130. Half is carried by free paths of over 3.2 nm, in modes that hold 0.83% of the heat capacity. Half is carried by phonons that are faster than 1.3 km/s, and half by those that live longer than 1.9 ps. These medians follow whichever modes still carry the heat, so more scattering can raise them.", "By frequency, in steps of 20 cm⁻¹ from zero, the shares of the heat are 32, 43, 10, 4, 3, 2 and 3%, with 3% above 140. By branch, counted from the lowest at each wavevector, the first 6 carry 23, 26, 28, 6, 2 and 2%, and the other 72 together 13%.", "These are the 8 modes with the largest shares of the heat on this mesh of 210 wavevectors, each with its number of equivalent wavevectors, its frequency, speed and lifetime, and their joint share: branch 3 at q = (0, 1/5, 0), ×2, 25 cm⁻¹, 2.3 km/s, 5.4 ps, 5.4%; branch 3 at q = (1/3, 1/5, 0), ×4, 29 cm⁻¹, 2.0 km/s, 3.1 ps, 3.9%; branch 1 at q = (1/3, 0, 0), ×2, 7 cm⁻¹, 1.5 km/s, 19 ps, 3.7%; branch 2 at q = (0, 0, 1/7), ×2, 18 cm⁻¹, 1.8 km/s, 4.8 ps, 3.7%; branch 2 at q = (1/3, 0, 0), ×2, 10 cm⁻¹, 1.8 km/s, 12 ps, 3.3%; branch 3 at q = (0, 0, 1/7), ×2, 33 cm⁻¹, 2.6 km/s, 1.9 ps, 3.1%; branch 3 at q = (1/3, 0, 0), ×2, 16 cm⁻¹, 2.8 km/s, 4.6 ps, 3.0%; branch 1 at q = (1/3, 1/5, 0), ×4, 12 cm⁻¹, 1.1 km/s, 6.7 ps, 2.5%. The modes nearest Γ also stand for the longer waves that the mesh misses, so their shares, and those of the lowest frequencies, depend on the mesh. The four-phonon rates are sampled at random, so the lifetime and share of a mode that is scattered mostly that way can be far off.", "It would be 13% higher without four-phonon scattering, the same with one isotope of each element, and the same by relaxation times, which treat every collision as resisting the flow. Tunnelling between modes gives 92% of it, or 1.4 W/(m K), which is left out of the shares of the heat above. In grains of 100 nm, whose walls scatter every phonon, it is 1.56 W/(m K), or 99% as much. That includes 1.4 W/(m K) of tunnelling, which was calculated again with the walls' scattering added to the modes' widths. Of the heat in those grains, tunnelling aside, half is carried below 29 cm⁻¹ and nine tenths below 90, and the lowest three branches carry 75%. Tunnelling isn't calculated again for the mean values without four-phonon scattering and with one isotope of each element, but is held at 1.4 W/(m K).", "By the fitted force constants, the lowest optical mode at Γ is 45 cm⁻¹, moving the atoms mostly along c, with 48% of its kinetic energy on C (18% on C5 and 13% on C4), 24% on I and 17% on Cu; and the lowest mode of the waves that double the cell, at the zone-boundary point q = (1, 0, 0), is 18 cm⁻¹, moving the atoms mostly along c, with 47% of its kinetic energy on I, 25% on Cu and 15% on P. Under 40 cm⁻¹ the fit can be off by tens of cm⁻¹, and can hide a weak instability. A mode can be low because its atoms are heavy, so these shares needn't show which atom is held most loosely.", "At 300 K its phonons are strongly damped. Heat then also shifts their frequencies, which is left out, and can change the value by a third or more. The widths and the four-phonon share may be too high, and the conductivity too low, since the crystal has stiff bonds, with phonons up to 3551 cm⁻¹, and where such bonds swing, as in a molecular ion, this method can overstate four-phonon scattering. Hydrogen's zero-point motion is large, and its effect on the force constants is left out. In our test, r²SCAN gave LiH 1.5 times its measured conductivity, and NaH 3 times a pressed pellet's.", "In its harmonic spectrum, by frozen waves, a mode at Γ or on the zone's boundary is too soft, beside the calculation's noise, to be sure of its frequency or that it's real."]}, "run_times": {"this_property": ["Drawing of randomly displaced supercells: 5 s on 4 vCPUs (AMD EPYC).", "r²SCAN+rVV10 single point, 144 runs: from 5 s (104 atoms, 2 k-points) to 32 s (130 atoms, 6 k-points) on 16 vCPUs, summing to 33 min.", "r²SCAN+rVV10 single point, 2 runs (78 atoms, 2 k-points): 25 s each on 4 vCPUs (Intel Xeon).", "r²SCAN DFPT permittivity and Born charges with their ground state (26 atoms, 48 k-points, further k-points of its own for the field's response): 47 s on 16 vCPUs (AMD EPYC).", "phono3py and FourPhonon, phonon Boltzmann transport with three-phonon scattering and randomly sampled four-phonon processes, after a fit of force constants to given forces (26 atoms, 210 three-phonon q-points): 29 min on 16 vCPUs (AMD EPYC).", "Together these used 17 vCPU-hours."]}}